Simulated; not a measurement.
{"formula": "Cs2CeFe2O6", "space_group": "R-3m", "property": "effective masses", "method": {"name": "r²SCAN+U without spin–orbit coupling or phonons, as the bare bands' conductivity masses, averaged over each edge's carriers at 300 K", "program": "The DFT code and BoltzTraP2 26.3.1"}, "notes": ["A carrier's mass is the harmonic mean over directions.", "The distance to the next band is the least at one k-point, among the states within 0.1 eV of the edge.", "The masses are averaged over magnetic domains.", "The moments are held in their order, which a real crystal may have lost at 300 K. Another order, even of nearly the same energy, can halve or double a heavy mass.", "Values are capped at 50 mₑ. A heavier mass is only rough, and the interpolation's noise can make it far too light.", "These masses can depend strongly on the U, and with the same U two codes differed by a quarter in one of our tests. Real carriers in such a crystal may hop as small polarons, which are left out.", "The remaining notes are on the crystal's structure and ground state.", "In our tests on oxides, the gap in r²SCAN with a U missed measured ones by 0.5 eV on average, and was about as often too wide as too narrow.", "r²SCAN+U can choose the wrong magnetic order, or give one to a crystal that really has none."], "caution": "Some of these results are doubtful; see the notes after them.", "values": {"electron_mass_mₑ": 26, "electron_masses_by_direction_mₑ": {"in the ab plane": 31, "along c": 20}, "electron_density_of_states_mass_mₑ": 10, "effective_density_of_conduction_states_at_300_K_per_cm3": 7.9e+20, "distance_to_the_next_conduction_band_of_its_spin_eV": 0.01, "hole_mass_mₑ": 9.8, "hole_masses_by_direction_mₑ": {"in the ab plane": 6.6, "along c": "over 50"}, "hole_density_of_states_mass_mₑ": 13, "effective_density_of_valence_states_at_300_K_per_cm3": 1.2e+21, "distance_to_the_next_valence_band_of_its_spin_eV": 0.02}, "structure": {"cell": {"a": 6.244, "c": 19.031}, "sites": [["Cs", "6c", 0, 0, 0.2098], ["Ce", "3a", 0, 0, 0], ["Fe", "6c", 0, 0, 0.4028], ["O", "18h", 0.1667, 0.8333, 0.5952]], "relaxed_in": "r²SCAN+U (U = 1 eV on Ce and 2.5 eV on Fe)", "starting_structure": "a calculated one from the Alexandria database"}, "ground_state": {"method": "r²SCAN+U", "program": "dft", "energy_above_hull_meV_per_atom": 253, "magnetic_order": "antiferromagnetic"}, "notes_on_the_results": {"notes": ["Holes: 6.64 mₑ in the ab plane and 300 along c, with a harmonic mean of 9.85. Their density-of-states mass, with all bands and valleys, is 13.3 mₑ. At the edge's own wavevector, the next band of its spin lies 0.25 eV lower. Among the states within 0.1 eV of the edge, that vertical distance falls to about 0.02 eV.", "The conduction band may be cerium's 4f, which r²SCAN misplaces.", "The magnetic cell is twice as large as the crystal's primitive cell. That folds the bands, so the next band can be the same one, brought from another wavevector."], "on_the_method": {"known_error": "We have no test on magnets or on bands as narrow as its electrons' and holes', whose masses depend strongly on the functional and the U, and whose real carriers often hop as small polarons."}}, "run_times": {"this_property": ["r²SCAN+U single point with band energies, 6 runs (22 atoms, 100 k-points, spin-polarised): from 19 s (bands at 1 k-point) to 9.5 min (bands at 283 k-points) on 16 vCPUs, summing to 18 min.", "BoltzTraP2, band interpolation and Boltzmann transport (22 atoms, 20 bands, 338 irreducible k-points): 7 s on 4 vCPUs (AMD EPYC).", "Together these used 4.7 vCPU-hours."]}}